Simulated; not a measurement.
{"formula": "Ta2VRu", "space_group": "P4/mmm", "property": "Mössbauer parameters", "of": {"nucleus": "99Ru"}, "method": {"name": "r²SCAN", "program": "dft", "known_error": "In our tests its isomer shifts missed 11 measured ones by 0.06 mm/s on average, of a range of 1.9."}, "notes": ["The parameters are for atoms at rest. Velocities are for the γ ray of 89.4 keV. The coupling is eQVzz, for the excited level's tabulated quadrupole moment Q of +231 mb (Stone, IAEA, INDC(NDS)-0833, 2021).", "The isomer shift is against Ru metal, from the density at the nucleus by a straight line that is fitted to the measured shifts of 11 sites. Four of those are complex ions, which we calculated in salts of our own choice. We haven't compared this nucleus's calculated couplings with measured ones.", "Spin–orbit coupling is left out, which can move the gradients at and beside Ta. In our tests it moved some heavy elements' by next to nothing, and Bi's in Bi₂Se₃ by over half."], "structure": {"cell": {"a": 4.457, "c": 3.132}, "sites": [["Ta", "2e", 0, 0.5, 0.5], ["V", "1a", 0, 0, 0], ["Ru", "1c", 0.5, 0.5, 0]], "relaxed_in": "r²SCAN", "starting_structure": "a calculated one from the Open Quantum Materials Database"}, "values": {"sites": {"Ru": {"isomer_shift_mm_per_s": 0.13, "quadrupole_coupling_mm_per_s": 0.61, "Vzz_1e21_V_per_m2": 7.93, "asymmetry": 0, "Vzz_axis": "along c"}}}, "ground_state": {"method": "r²SCAN", "program": "dft", "energy_above_hull_meV_per_atom": 14, "magnetic_order": "none"}, "notes_on_the_results": {"notes": ["By Löwdin's projections, Ru's d orbitals hold 7.29 electrons, and dxy + dx²−y² − (dxz + dyz)/2 − dz² is +0.03, with z along the axis of Vzz. These counts move charge from anions to cations, so they compare only between sites with like neighbours, and to about 0.03 electron. A positive imbalance makes Vzz more positive, but uneven p orbitals, which aren't counted, often outweigh it.", "The remaining notes are on the crystal's structure and ground state.", "The crystal lies 14 meV per atom above another structure of this formula, one from OQMD in space group P4/mmm too but with its atoms arranged differently."]}, "run_times": {"this_property": ["r²SCAN single point with electric field gradients (4 atoms, 16,200 k-points): 19 s on 16 vCPUs (Intel Xeon).", "r²SCAN single point with electric field gradients (4 atoms, 6,084 k-points): 38 s on 4 vCPUs (Intel Xeon).", "r²SCAN single point (4 atoms, 3,328 k-points): 29 s on 4 vCPUs (Intel Xeon).", "Together these used 9.5 vCPU-minutes."]}}